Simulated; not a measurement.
{"material": "amorphous Fe₆₄Si₁₉Zr₁₇", "nominal_atomic_percent": {"Fe": 64.0, "Si": 19.0, "Zr": 17.0}, "how_its_cells_were_made": "The learned potential PET-OMat-S 1.0 cooled 4 melts of about 100 atoms (starting temperature 1900 to 2000 K) at 21 to 22 K/ps, with its pressure corrected to DFT's, to 45% of their starting temperature, and then to 300 K in a few ps. VASP, in r²SCAN at one k-point, with collinear spin from a ferromagnetic start, then relaxed each glass's atoms and volume at 0 K. So fast a quench leaves more disorder than a real glass has, and the composition may really crystallise or unmix.", "cell": "Number 1 of 4. One cell's values scatter about the glass's.", "atoms_in_the_cell": {"Fe": 64, "Si": 19, "Zr": 17}, "structure": {"method": "A learned potential's quench, relaxed in r²SCAN by VASP.", "cubic_cell_side_angstrom": 11.093, "positions_angstrom": {"Fe": [[1.75, 3.29, 5.27], [9.22, 1.35, 4.88], [8.84, 10.93, 2.66], [2.24, 5.55, 1.88], [8.65, 2.5, 10.05], [3.75, 6.49, 3.69], [9.89, 0.2, 6.78], [1.06, 3.64, 2.73], [2.86, 1.57, 6.59], [4.09, 8.25, 9.01], [0.65, 6.25, 0.3], [2.95, 7.62, 0.44], [0.24, 9.46, 6.21], [10.97, 2.43, 9.93], [0.11, 9.42, 8.94], [1.65, 7.52, 9.55], [4.69, 9.55, 0.22], [9.58, 1.16, 0.67], [3.72, 0.83, 0.66], [10.24, 7.31, 9.68], [7.53, 7.7, 5.43], [9.5, 7.01, 0.84], [7.32, 2.94, 4.93], [0.59, 0.02, 10.6], [7.12, 7.99, 1.08], [3.06, 3.07, 1.3], [5.34, 6.72, 5.57], [6.29, 6.65, 3.28], [4.57, 3.01, 8.12], [8.6, 6.43, 3.03], [0.39, 2.51, 7.41], [8.8, 6.08, 7.64], [2.44, 6.42, 7.63], [0.99, 1.74, 1.06], [4.32, 8.65, 6.56], [4.62, 0.11, 4.86], [7.71, 5.39, 5.27], [1.45, 5.62, 4.25], [3.43, 5.08, 5.75], [6.65, 9.2, 10.01], [7.49, 5.7, 0.85], [7.69, 0.18, 9.06], [2.15, 7.57, 5.6], [10.94, 10.56, 4.16], [5.48, 7.15, 10.61], [0.13, 10.59, 1.81], [3.68, 10.77, 7.7], [4.15, 8.89, 4.2], [7.17, 3.2, 0.67], [9.77, 8.66, 2.67], [6.09, 4.27, 6.68], [4.95, 0.28, 9.62], [4.68, 5.92, 7.78], [2.43, 10.07, 1.23], [5.5, 4.61, 4.31], [1.16, 0.18, 7.86], [9.07, 5.05, 10.01], [0.16, 7.35, 7.53], [6.5, 7.4, 7.81], [2.61, 10.0, 9.89], [8.23, 2.13, 2.7], [6.48, 9.78, 5.8], [0.64, 5.17, 6.4], [3.31, 3.98, 3.52]], "Si": [[8.88, 9.84, 5.06], [4.87, 2.82, 10.95], [4.4, 2.75, 5.32], [7.9, 7.19, 9.91], [10.61, 1.67, 2.93], [7.44, 4.35, 2.9], [7.09, 0.63, 4.26], [4.49, 10.62, 2.46], [6.5, 2.12, 9.34], [9.96, 0.53, 9.07], [0.56, 1.21, 5.51], [2.46, 10.21, 5.55], [2.43, 3.9, 7.6], [4.66, 7.94, 1.98], [10.93, 6.14, 2.62], [0.66, 8.7, 0.26], [2.11, 8.91, 7.69], [1.25, 3.91, 0.18], [5.87, 9.83, 8.02]], "Zr": [[6.19, 1.23, 6.81], [6.47, 4.8, 9.49], [2.5, 1.94, 9.59], [9.18, 9.63, 11.06], [4.98, 5.11, 1.5], [2.36, 1.06, 3.41], [5.37, 2.21, 2.76], [10.2, 7.24, 5.13], [8.7, 9.0, 7.8], [8.86, 3.11, 7.5], [1.55, 8.39, 3.1], [10.01, 4.0, 4.46], [9.79, 3.96, 1.25], [3.29, 5.25, 10.04], [6.74, 0.43, 0.63], [0.28, 4.92, 8.96], [6.79, 9.28, 3.23]]}}, "density": {"method": "The volume that VASP's r²SCAN gave after the learned potential's quench.", "known_error": "Against 31 measured amorphous metals it was 3% high on average, and its root-mean-square error in a change was 9%.", "g_per_cm3": 6.88}}